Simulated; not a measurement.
{"series": "MoO(Cp)* → Mo(Cp)* + O* (Cp is cyclopentadienyl, C5H5), on the clean faces of conductors", "what_changes": "the face", "about": "These values are gathered from the members' own records, and the series may have further members that aren't given here. A pair of members is compared in the methods that have both. The methods disagree on it if two put it in opposite orders, each by more than any stated margin, and it's otherwise too close to tell if one is within that margin. Signs are counted likewise. A percentage is null where the mean size is within the margin. Agreement between methods doesn't show that they're right.", "quantities": [{"quantity": "the reaction's energy, in eV", "methods_and_checks": ["Plane-wave PAW DFT. rev-vdW-DF2 made the structures and vibrations, from starts that learned potentials proposed, and r²SCAN+rVV10, optB88-vdW and RPBE are single points on those structures. optB88-vdW is close kin to rev-vdW-DF2, so their agreement shows little, and RPBE has no dispersion, so it binds large fragments too weakly. A star marks what is adsorbed. Each fragment is alone in its cell on a clean face, where a film that grows is crowded and rough. Energies are electronic, with no zero-point energy unless they say so. Against 9 binding energies of H, O and small molecules on Ru, Rh and Ir, derived from measurements, the mean absolute error was 0.33 eV (29% of the mean size) in rev-vdW-DF2, 0.49 (43%) in r²SCAN+rVV10, 0.33 (29%) in optB88-vdW and 0.29 (25%) in RPBE. In rev-vdW-DF2, all of them were too strong. RPBE's error is mostly that of NH₃ and two alkanes, which it binds too weakly or not at all. In rev-vdW-DF2, 7 differences between them of over 0.2 eV (0.61 on average) were 25% off, and 100% had the right sign. So rev-vdW-DF2 missed our pass mark (0.2 eV and 25%, with differences under 50% off and 85% right in sign). Trends between faces are barely tested. No measured case had a halogen, a precursor or a large ligand, or was on Mo or a compound. In all 26 whole reactions that were checked against tabulated enthalpies (of metal halides, carbonyls and RuO₄), all four methods put the way from the gaseous precursor to the film too far uphill, by a mean 1.6 to 1.9 eV a molecule (47% to 57% of the mean size). Their spread doesn't show this error, and how it's shared among the steps is unknown."], "members": [{"member": "Mo(110)", "note": "Mo(Cp)* has a ring that lies on the slab, and holds its Mo by only one carbon, so it's well on the way to splitting.", "rev-vdW-DF2": -0.11, "r²SCAN+rVV10": -0.08, "optB88-vdW": -0.06, "RPBE": -0.06}, {"member": "Mo(111)", "rev-vdW-DF2": -0.27, "r²SCAN+rVV10": -0.31, "optB88-vdW": -0.34, "RPBE": -0.47}, {"member": "Mo(321)", "note": "MoO(Cp)* has a ring that lies on the slab, and holds its Mo by only one carbon, so it's well on the way to splitting.", "rev-vdW-DF2": -0.03, "r²SCAN+rVV10": -0.05, "optB88-vdW": 0.07, "RPBE": 0.17}], "agreement": {"margin": 0.05, "all methods but RPBE": {"on_each_member's_sign": {"agree": 2, "disagree": 0, "too_close_to_tell": 1}, "on_each_pair's_order": {"agree": 2, "disagree": 0, "too_close_to_tell": 1}}, "all methods": {"on_each_member's_sign": {"agree": 2, "disagree": 0, "too_close_to_tell": 1}, "on_each_pair's_order": {"agree": 2, "disagree": 0, "too_close_to_tell": 1}}, "r²SCAN+rVV10 against rev-vdW-DF2": {"on_each_member's_sign": {"agree": 2, "disagree": 0, "too_close_to_tell": 1}, "on_each_pair's_order": {"agree": 2, "disagree": 0, "too_close_to_tell": 1}, "mean_difference": -0.01, "mean_absolute_difference_as_percent_of_the_mean_size": 22.0, "mean_absolute_difference_in_changes_between_members_as_percent_of_their_mean_size": 29.2}, "optB88-vdW against rev-vdW-DF2": {"on_each_member's_sign": {"agree": 2, "disagree": 0, "too_close_to_tell": 1}, "on_each_pair's_order": {"agree": 3, "disagree": 0}, "mean_difference": 0.0267, "mean_absolute_difference_as_percent_of_the_mean_size": 53.7, "mean_absolute_difference_in_changes_between_members_as_percent_of_their_mean_size": 70.8}, "RPBE against rev-vdW-DF2": {"on_each_member's_sign": {"agree": 2, "disagree": 0, "too_close_to_tell": 1}, "on_each_pair's_order": {"agree": 3, "disagree": 0}, "mean_difference": 0.0167, "mean_absolute_difference_as_percent_of_the_mean_size": 109.8, "mean_absolute_difference_in_changes_between_members_as_percent_of_their_mean_size": 166.7}}}, {"quantity": "the barrier, as the rise from the reactants to the highest of them, the top and the products, in eV", "methods_and_checks": ["Plane-wave PAW DFT. rev-vdW-DF2 made the structures and vibrations, from starts that learned potentials proposed, and r²SCAN+rVV10, optB88-vdW and RPBE are single points on those structures. optB88-vdW is close kin to rev-vdW-DF2, so their agreement shows little, and RPBE has no dispersion, so it binds large fragments too weakly. A star marks what is adsorbed. Each fragment is alone in its cell on a clean face, where a film that grows is crowded and rough. Energies are electronic, with no zero-point energy unless they say so. Against 15 barriers of small molecules on Ru, Rh, Ir and NiAl, derived from measurements (three are those of functionals that match molecular beams, one of them RPBE), the mean absolute error was 0.41 eV (46% of the mean size) in rev-vdW-DF2, 0.50 (55%) in r²SCAN+rVV10, 0.35 (39%) in optB88-vdW and 0.16 (18%) in RPBE. On average rev-vdW-DF2 put the 7 from the gas 0.56 eV (77%) too low, the 5 splittings on the surface 0.29 eV (31%) too low and the 3 recombinations 0.28 eV (22%) too high. In rev-vdW-DF2, 29 differences between them of over 0.2 eV (0.87 on average) were 58% off, and 86% had the right sign. So rev-vdW-DF2 missed our pass mark (0.2 eV and 25%, with differences under 50% off and 85% right in sign). RPBE met it. Trends between faces are barely tested. No measured case had a halogen, a precursor or a large ligand, or was on Mo or a silicide. In all 26 whole reactions that were checked against tabulated enthalpies (of metal halides, carbonyls and RuO₄), all four methods put the way from the gaseous precursor to the film too far uphill, by a mean 1.6 to 1.9 eV a molecule (47% to 57% of the mean size). Their spread doesn't show this error, and how it's shared among the steps is unknown."], "members": [{"member": "Mo(110)", "note": "Mo(Cp)* has a ring that lies on the slab, and holds its Mo by only one carbon, so it's well on the way to splitting. ", "rev-vdW-DF2": 0.54, "r²SCAN+rVV10": 0.56, "optB88-vdW": 0.6, "RPBE": 0.68}, {"member": "Mo(111)", "rev-vdW-DF2": 0.65, "r²SCAN+rVV10": 0.69, "optB88-vdW": 0.54, "RPBE": 0.35}, {"member": "Mo(321)", "note": "MoO(Cp)* has a ring that lies on the slab, and holds its Mo by only one carbon, so it's well on the way to splitting.", "rev-vdW-DF2": 0.44, "r²SCAN+rVV10": 0.46, "optB88-vdW": 0.51, "RPBE": 0.57}], "agreement": {"margin": 0.05, "all methods but RPBE": {"on_each_member's_sign": {"agree": 3, "disagree": 0}, "on_each_pair's_order": {"agree": 1, "disagree": 1, "too_close_to_tell": 1}}, "all methods": {"on_each_member's_sign": {"agree": 3, "disagree": 0}, "on_each_pair's_order": {"agree": 1, "disagree": 2}}, "r²SCAN+rVV10 against rev-vdW-DF2": {"on_each_member's_sign": {"agree": 3, "disagree": 0}, "on_each_pair's_order": {"agree": 3, "disagree": 0}, "mean_difference": 0.0267, "mean_absolute_difference_as_percent_of_the_mean_size": 4.9, "mean_absolute_difference_in_changes_between_members_as_percent_of_their_mean_size": 9.5}, "optB88-vdW against rev-vdW-DF2": {"on_each_member's_sign": {"agree": 3, "disagree": 0}, "on_each_pair's_order": {"agree": 1, "disagree": 1, "too_close_to_tell": 1}, "mean_difference": 0.00667, "mean_absolute_difference_as_percent_of_the_mean_size": 14.7, "mean_absolute_difference_in_changes_between_members_as_percent_of_their_mean_size": 85.7}, "RPBE against rev-vdW-DF2": {"on_each_member's_sign": {"agree": 3, "disagree": 0}, "on_each_pair's_order": {"agree": 1, "disagree": 2}, "mean_difference": -0.01, "mean_absolute_difference_as_percent_of_the_mean_size": 35.0, "mean_absolute_difference_in_changes_between_members_as_percent_of_their_mean_size": 209.5}}}]}